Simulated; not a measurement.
{"formula": "CaSiTeO6", "space_group": "P312", "property": "elastic stiffness", "method": {"name": "r²SCAN, from the stresses under strains of about 1% with the atoms relaxed, at 0 K", "program": "dft", "known_error": "In our tests of r²SCAN on semiconductors and insulators without moments, the bulk modulus was typically 6% from the measured one (167 crystals), and the shear modulus 4%, mostly too high (57)."}, "notes": ["The constants are the independent ones, in Voigt's notation, with x along a and y in the plane of a and b.", "The first three moduli are a polycrystal's, as Hill's means of Reuss's and Voigt's bounds, and they give the sound speeds and the Debye temperature. The hydrostatic bulk modulus is a single crystal's, in the limit of zero pressure. The minimum conductivity is Cahill's estimate of what vibrations alone would carry in the same solid fully disordered, at high temperature, and isn't the crystal's.", "An elastically stable crystal can still have unstable vibrations.", "The values leave out spin–orbit coupling.", "The remaining notes are on the crystal's structure and ground state.", "The gap in r²SCAN is typically 20 to 30% too narrow, by our tests."], "values": {"bulk_modulus_GPa": 130, "shear_modulus_GPa": 70.9, "young_modulus_GPa": 180, "poisson_ratio": 0.27, "elastically_stable": true, "elastic_constants_GPa": {"C11": 322, "C12": 127, "C13": 58.8, "C33": 148, "C44": 52.7, "C15": -19.2}, "density_g_per_cm3": 4.55, "hydrostatic_bulk_modulus_GPa": 117, "bulk_modulus_bounds_GPa": [117, 142], "shear_modulus_bounds_GPa": [64.7, 77.1], "universal_anisotropy_index": 1.2, "bulk_over_shear_modulus": 1.83, "young_moduli_along_x_y_z_GPa": [250, 250, 132], "linear_compressibilities_along_x_y_z_per_TPa": [1.5, 1.5, 5.58], "longitudinal_sound_speed_km_per_s": 7.02, "transverse_sound_speed_km_per_s": 3.95, "mean_sound_speed_km_per_s": 4.39, "debye_temperature_K": 574, "minimum_lattice_thermal_conductivity_W_per_m_K": 1.6}, "structure": {"cell": {"a": 4.921, "c": 5.077}, "sites": [["Ca", "1a", 0, 0, 0], ["Si", "1d", "1/3", "2/3", 0.5], ["Te", "1f", "2/3", "1/3", 0.5], ["O", "6l", 0.019, 0.3848, 0.7034]], "relaxed_in": "r²SCAN", "starting_structure": "a calculated one, made by putting other elements into a structure from the Materials Project or the Crystallography Open Database and relaxing it with the learned potential PET-OMat"}, "ground_state": {"method": "r²SCAN", "program": "dft", "energy_above_hull_meV_per_atom": 10, "magnetic_order": "none"}, "run_times": {"this_property": ["r²SCAN relaxation in a fixed cell for the elastic constants, 5 runs (9 atoms, 6×6×6 k-mesh): from 7 s (2 steps) to 51 s (5 steps) on 4 vCPUs, summing to 2.4 min."]}}